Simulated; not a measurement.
{"formula": "Na3PS4", "space_group": "P-42_1c", "property": "relaxed structure and ground state", "method": {"name": "vdW-DF2", "program": "VASP 6.6.1", "in_general": "The crystal is relaxed with density functional theory in VASP, a plane-wave PAW code, using vdW-DF2, a nonlocal van der Waals functional, with spin. DFT starts from a learned potential's guess (PET-MAD or PET-OMat) where that lies near the starting structure, and from the starting structure too where the guess goes far. A few collinear magnetic orders are tried wherever a moment survives, and the relaxation keeps the starting symmetry unless such an order lowers it. All this is at 0 K, for perfectly ordered crystals, without zero-point energy, spin–orbit coupling or a Hubbard U. VASP gives the energies, forces and stresses, and our own optimiser moves the atoms and the cell, with the stress corrected for the finite cutoff."}, "structure": {"cell": {"a": 7.064, "c": 7.22}, "sites": [["Na", "2a", 0, 0, 0], ["Na", "4d", 0, 0.5, 0.0892], ["P", "2b", 0, 0, 0.5], ["S", "8e", 0.1521, 0.1914, 0.3338]], "relaxed_in": "vdW-DF2", "starting_structure": "a measured one from the Crystallography Open Database", "before_relaxation": {"space_group": "P-42_1c", "cell": {"a": 6.959, "c": 7.083}, "sites": [["Na", "2a", 0, 0, 0], ["Na", "4d", 0, 0.5, 0.0719], ["P", "2b", 0, 0, 0.5], ["S", "8e", 0.1545, 0.1859, 0.3339]]}}, "values": {"volume_Å3_per_atom": 22.52, "density_g_per_cm3": 2.1, "formation_energy_eV_per_atom": -0.999, "band_gap_eV": 2.07, "least_direct_gap_eV": 2.07, "magnetic_order": "none"}, "measured": ["Measured at 300 K: a = 6.959 Å and c = 7.083 Å (Nishimura et al., Journal of Materials Chemistry A, 2017; COD 7229732). The relaxed volume is 5.0% larger. In the measured cell, the relaxed fractional coordinates put every atom within 0.13 Å of its measured place."], "notes_on_the_results": {"notes": ["Relaxed Na₃PS₄: space group P-42_1c, 16 atoms in the primitive cell, 22.52 Å³ per atom, 2.10 g/cm³", "Neighbours: Na1 has 8 S (4 at 2.96 and 4 at 3.50 Å) [NaS₈ triangular dodecahedron]. Na2 has 6 S (2 at 2.86, 2 at 3.00 and 2 at 3.05 Å). P has 4 S at 2.10 Å. S has 1 P at 2.10 Å and 5 Na (4 at 2.86 to 3.05 and 1 at 3.50 Å). The shortest Na–Na distance is 3.59 Å and Na–P 3.59 Å.", "Formation energy: −0.999 eV per atom, from bcc Na (space group Im-3m), black P (space group Cmce; measured enthalpies usually start from red P or else from white P, which lies higher) and orthorhombic S₈ (space group Fddd).", "Magnetism: no moments survive from a start with parallel spins.", "Band gap (vdW-DF2): 2.07 eV, direct, at Γ."]}, "run_times": {"this_calculation": ["VASP, vdW-DF2 single point, 2 runs (16 atoms): 33 s (3×3×3 k-mesh, spin-polarised, light settings) and 47 s (54 k-points) on 32 vCPUs (AMD EPYC).", "The learned potential PET-OMat, finite-difference Hessian to precondition DFT's relaxation (16 atoms): 9 s on 4 vCPUs (AMD EPYC).", "VASP, vdW-DF2 relaxation (16 atoms, 3×3×3 k-mesh, 4 steps): 79 s on 32 vCPUs (AMD EPYC).", "VASP, vdW-DF2 single point with band energies (16 atoms, 36 k-points, bands at 45 k-points): 57 s on 32 vCPUs (AMD EPYC).", "Together these used 1.9 vCPU-hours."]}}